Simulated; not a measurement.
{"formula": "Bi2O3", "space_group": "P6_3mc", "property": "large polarons", "method": {"name": "r²SCAN, by Fröhlich's model and Feynman's solution of it, from the band masses, the Born charges and the vibrations at Γ", "program": "dft", "known_error": "In our tests on six simple semiconductors and halides, the electrons' coupling lay within 20% of the value that follows from measurements in five (listed by Devreese, arXiv:cond-mat/0004497) and was half of it in CuCl (whose measured phonon we took from memory), and holes, edges of d or f bands and compounds of Pb, Bi or Po weren't tested."}, "notes": ["The values leave out spin–orbit coupling.", "The remaining notes are on the crystal's structure and ground state.", "A real form can lie above another if it is made at high pressure or temperature. DFT can also misrank two forms, as r²SCAN puts rutile above anatase, and hcp Co above bcc.", "The gap in r²SCAN is typically 20 to 30% too narrow, by our tests.", "With spin–orbit coupling a gap in r²SCAN is usually too narrow, so it needn't be nearer the real one than the gap without."], "caution": "Some of these results are doubtful; see the notes after them.", "structure": {"cell": {"a": 7.692, "c": 5.952}, "sites": [["Bi", "2b", "1/3", "2/3", 0], ["Bi", "6c", 0.1748, 0.8252, 0.504], ["O", "6c", 0.1267, 0.8733, 0.1125], ["O", "6c", 0.4608, 0.5392, 0.7832]], "relaxed_in": "r²SCAN", "starting_structure": "a calculated one from the Materials Project"}, "values": {"electron_frohlich_coupling": null, "electron_polaron_binding_meV": null, "electron_polaron_mass_m_e": null, "hole_frohlich_coupling": null, "hole_polaron_binding_meV": null, "hole_polaron_mass_m_e": null, "mean_longitudinal_polar_phonon_meV": null}, "ground_state": {"method": "r²SCAN", "program": "dft", "energy_above_hull_meV_per_atom": 52, "magnetic_order": "none"}, "notes_on_the_results": {"notes": ["A vibration at Γ is imaginary, at 79i cm⁻¹, so the crystal would distort. That vibration's kinetic energy is 64% Bi and 36% O. The model can't be solved with that vibration. ε∞, which doesn't depend on the vibrations, is 7.10.", "The remaining notes are on the crystal's structure and ground state.", "The crystal lies 52 meV per atom above another structure of this formula, a measured one (COD 1526458) in space group P2_1/c."]}, "run_times": {"this_property": ["r²SCAN DFPT Γ-point phonons, permittivity and Born charges with their ground state (20 atoms, 80 k-points, further k-points of its own for the field's response): 87 s on 16 vCPUs (AMD EPYC).", "r²SCAN single point with band energies, 2 runs (20 atoms, 36 k-points): 14 s (bands at 42 k-points) and 14 s (bands at 49 k-points) on 16 vCPUs (AMD EPYC).", "Together these used 31 vCPU-minutes."]}}